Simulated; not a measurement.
{"formula": "CaFe3Si4O12", "space_group": "C2", "property": "vacancy", "of": {"defect": "Fe vacancy", "charge": 0}, "method": {"name": "r²SCAN+U (U = 2.5 eV on Fe) supercell, relaxed in a fixed cell", "program": "dft", "known_error": ""}, "notes": ["Only the neutral defect was calculated, though in a crystal with a gap a charged one may cost less.", "An element's sites are numbered in the order in which the structure lists them.", "The remaining notes are on the crystal's structure and ground state.", "In our tests on oxides, the gap in r²SCAN with a U missed measured ones by 0.5 eV on average, and was about as often too wide as too narrow.", "r²SCAN+U can choose the wrong magnetic order, or give one to a crystal that really has none."], "caution": "Some of these results are doubtful; see the notes after them.", "structure": {"cell": {"a": 9.795, "b": 9.069, "c": 5.246, "beta": 106.13}, "sites": [["Ca", "2a", 0, 0.0016, 0], ["Fe", "2a", 0, 0.6129, 0], ["Fe", "2b", 0, 0.4415, 0.5], ["Fe", "2b", 0, 0.7994, 0.5], ["Si", "4c", 0.2042, 0.2898, 1.0015], ["Si", "4c", 0.2087, 0.1099, 0.51], ["O", "4c", 0.1185, 0.4378, 0.8825], ["O", "4c", 0.1195, 0.615, 0.4034], ["O", "4c", 0.1249, 0.7958, 0.9086], ["O", "4c", 0.138, 0.954, 0.4193], ["O", "4c", 0.1473, 0.221, 0.2477], ["O", "4c", 0.1507, 0.1669, 0.7597]], "relaxed_in": "r²SCAN+U (U = 2.5 eV on Fe)", "starting_structure": "a calculated one from the Materials Project"}, "values": {"formation_energy_with_its_atom_put_in_its_element_eV": null, "element_as": null, "change_of_net_moment_muB": null}, "ground_state": {"method": "r²SCAN+U", "program": "dft", "energy_above_hull_meV_per_atom": 7, "magnetic_order": "antiferromagnetic"}, "notes_on_the_results": {"notes": ["Those differ slightly, which adds to the error of any difference between the runs, and can by itself fail a check.", "Its energy isn't settled. It changes how the orbitals are filled over 5.1 Å away, so the supercell has left the crystal's state. In a supercell of 120 atoms that repeats every 10.5 Å, the calculation gave 1.20 eV for the vacancy on Fe2, against Fe's fitted energy. The vacancy is set against the supercell relaxed without it, which lies 0.08 eV under the undistorted crystal. The cell's net moment changed by 4.00 μB. A lone vacancy's energy in this crystal may be very different, so nothing here counts as a value. A learned potential (PET-OMat) gave DFT its first guess. Four further starting structures for DFT, on one of the sites, had a new bond between two of the vacancy's anions, or one anion moved into the empty site. One of the second kind gave the lowest form. Its lead over the other forms may include the crystal's own gain. Such a starting structure might lower another site too."]}, "run_times": {"this_property": ["The learned potential PET-OMat, relaxations of a supercell with a vacancy (119 atoms, 3 defect positions): 2.0 min on 16 vCPUs (AMD EPYC).", "r²SCAN+U relaxation in a fixed cell, 18 runs (4 k-points, spin-polarised): from 2.5 min (119 atoms, 6 steps) to 14 min (119 atoms, 36 steps) on 16 vCPUs (AMD EPYC), summing to 1.9 h.", "r²SCAN+U single point (40 atoms, 12 k-points, spin-polarised): 36 s on 4 vCPUs (AMD EPYC).", "r²SCAN+U single point, 5 runs (spin-polarised): from 36 s (40 atoms, 36 k-points) to 3.3 min (120 atoms, 12 k-points) on 16 vCPUs (AMD EPYC), summing to 11 min.", "r²SCAN+U relaxation in a fixed cell (119 atoms, 4 k-points, spin-polarised, 9 steps): 40 min on 16 vCPUs (AMD EPYC).", "Together these used 45 vCPU-hours.", "Its runs, timed or not, include those on the perfect crystal, but not any shared ones behind its element's energy."]}}